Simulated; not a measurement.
{"step": "CH2CCH* → CH2C* + CH*", "face": "NiSi(010)", "about": "Part of a network of reactions for the thermal atomic layer deposition of NiSi on itself. The slab was cut from the crystal at rev-vdW-DF2's lattice (a = 5.156, b = 3.364, c = 5.600 Å), and is 6.7 Å thick, with its lowest 40% of atoms held and Ni and Si outermost. In rev-vdW-DF2 its surface energy is 16% above that of the lowest face that was tried, (111), at chemical potentials midway between those of the film's equilibria with its two neighbouring solids. In rev-vdW-DF2's tests of this slab with Cl, CO and an adatom, a finer k-mesh than the energies' moved an energy of adsorption by up to 0.01 eV (0.9%), a wider cell (where the site was the same) by 0.05 eV (3.9%), and more held layers by 0.03 eV (2.3%), where the percentages are of those energies' mean size. Large adsorbates in the wide cell also shift the top atoms sideways, by up to 0.5 Å, which those tests don't cover. ", "method": "Plane-wave PAW DFT in our DFT code. rev-vdW-DF2 made the structures and vibrations, from starts that learned potentials proposed, and r²SCAN+rVV10, optB88-vdW and RPBE are single points on those structures. optB88-vdW is close kin to rev-vdW-DF2, so their agreement shows little, and RPBE has no dispersion, so it binds large fragments too weakly. A star marks what is adsorbed. Each fragment is alone in its cell on a clean face, where a film that grows is crowded and rough. Energies are electronic, with no zero-point energy unless they say so. The slab is Ni40Si40, with its lowest 32 atoms held, in a cell of 1.16 nm² by 22.5 Å, with a dipole correction. Its k-mesh is 2×2 shifted for structures and 3×3 shifted for energies, which are extrapolated from a Gaussian smearing of 0.2 eV. Each energy had a search for lower electronic states. rev-vdW-DF2's also tested for a magnet, and the other methods have spin only where it found one. Wavenumbers are with the slab held still, so by the reduced mass the stretch of a bond to one of its atoms is too low, by up to about half where that atom is much the lighter. Reactants and products are each at their lowest found, and apart, from runs that aren't among those timed here. Atoms count as bonded within 1.22 times the sum of their covalent radii plus 0.1 Å, and hollows of different stacking aren't told apart.", "search": "The learned potential PET-MAD began 18 scans and 40 guesses with the bonds half made, and refined the lowest, which it also tried at 24 other places. Another learned potential climbed from 32 copies of the lowest tops. DFT tried 3 of the lowest paths, and a lower one may exist. Moves between sites and conformers are taken to be faster than the step. One calculator jumped between all these structures, which is the likely cause of any warning on its trajectory's energy.", "known_errors": ["Against 15 barriers of small molecules on Ru, Rh, Ir and NiAl, derived from measurements (three are those of functionals that match molecular beams, one of them RPBE), the mean absolute error was 0.41 eV (46% of the mean size) in rev-vdW-DF2, 0.50 (55%) in r²SCAN+rVV10, 0.35 (39%) in optB88-vdW and 0.16 (18%) in RPBE. On average rev-vdW-DF2 put the 7 from the gas 0.56 eV (77%) too low, the 5 splittings on the surface 0.29 eV (31%) too low and the 3 recombinations 0.28 eV (22%) too high. In rev-vdW-DF2, 29 differences between them of over 0.2 eV (0.87 on average) were 58% off, and 86% had the right sign. So rev-vdW-DF2 missed our pass mark (0.2 eV and 25%, with differences under 50% off and 85% right in sign). RPBE met it. Trends between faces are barely tested. No measured case had a halogen, a precursor or a large ligand, or was on Mo or a silicide.", "A random 162 steps were searched again on PET-MAD alone, about three times as hard and from another seed. In rev-vdW-DF2 its top was over 0.1 eV lower (about 14% of a typical barrier) in 24, and that much higher in 11. Only 10 of the lower ones were converged saddles that lead to the products, and those were at most 0.5 eV lower.", "As a test of the program alone, VASP made r²SCAN+rVV10 single points on the same structures for 1099 steps of smaller fragments without spin. Its barriers differed from our DFT code's by a mean 0.004 eV (0.6% of their mean size), and by at most 0.03."], "outcome": "The top is a saddle that was converged on DFT's forces, with a negative curvature along its mode. DFT relaxations from its two sides gave the structures before and after it. Those could stop at 0.05 eV/Å, so either may be a shelf and no true minimum.", "top_above_the_reactants_eV": {"rev-vdW-DF2": 1.7, "r²SCAN+rVV10": 1.89, "optB88-vdW": 1.73, "RPBE": 1.66, "range": "0.23 eV, 13% of their mean size (0.19 eV without RPBE)"}, "reaction_energy_eV": {"rev-vdW-DF2": 0.06, "r²SCAN+rVV10": 0.0, "optB88-vdW": 0.04, "RPBE": 0.05, "range": "0.06 eV, of values near zero (0.06 eV without RPBE)", "signs": "too near zero to tell"}, "rates": {"about": "By transition-state theory, at kT/h over the highest in free energy of the top and the two sides, with no tunnelling, diffusion or count of equivalent paths. Where two fragments meet, a constant is per site, and is to be multiplied by both coverages. The adsorbate's atoms vibrate harmonically on a rigid slab, with imaginary modes and those under 50 cm⁻¹ raised to that, which understates the entropy of what is loosely bound.", "°C": [200, 300, 400], "forward": {"rev-vdW-DF2_zero_point_change_to_the_top_eV": -0.08, "rev-vdW-DF2_prefactor_over_the_top_at_300_°C_per_s": "1.5e+13", "log10_rate_constant_per_s": {"rev-vdW-DF2": [-4.1, -1.0, 1.1], "r²SCAN+rVV10": [-6.2, -2.8, -0.3], "optB88-vdW": [-4.5, -1.3, 0.9], "RPBE": [-3.8, -0.7, 1.4], "range": [2.4, 2.1, 1.7], "range_without_RPBE": [2.1, 1.8, 1.4]}}, "backward": {"rev-vdW-DF2_zero_point_change_to_the_top_eV": -0.02, "rev-vdW-DF2_prefactor_over_the_top_at_300_°C_per_s": "7.9e+12", "log10_rate_constant_per_s": {"rev-vdW-DF2": [-4.4, -1.3, 0.8], "r²SCAN+rVV10": [-7.1, -3.6, -1.1], "optB88-vdW": [-5.0, -1.9, 0.4], "RPBE": [-4.1, -1.1, 1.0], "range": [3.0, 2.5, 2.1], "range_without_RPBE": [2.7, 2.3, 1.9]}}}, "in_rev-vdW-DF2": {"apart": {"CH2CCH*": "C to 1 Ni and 1 Si; C to 1 Si (×2)", "CH*": "C to 1 Ni and 2 Si", "CH2C*": "C to 1 Ni and 2 Si; C to 1 Ni"}, "along_the_path": {"before": {"eV_against_the_top_on_the_structures_mesh": -1.0, "parting_C1–C3_Å": 1.47, "bonded": "C to 1 Ni and 1 Si (×2); C to 1 Ni"}, "top": {"eV_against_the_top_on_the_structures_mesh": 0.0, "parting_C1–C3_Å": 2.06, "bonded": "C to 1 Ni and 2 Si; C to 2 Ni and 1 Si; C to 1 Ni"}, "after": {"eV_against_the_top_on_the_structures_mesh": -0.17, "parting_C1–C3_Å": 2.62, "bonded": "C to 1 Ni and 2 Si; C to 2 Ni and 1 Si; C to 1 Ni"}}, "at_the_top": {"bonds_to_the_slab_Å": {"C1–Si(s)": [1.92, 1.95], "C1–Ni(s)": [2.12], "C3–Si(s)": [1.93], "C3–Ni(s)": [2.03, 2.07], "C4–Ni(s)": [2.24]}, "own_bonds_Å": {"C1–H2": 1.1, "C3–C4": 1.4, "C4–H5": 1.09, "C4–H6": 1.09}, "bader_charge_e": -2.1, "bader_charges_e": {"C1": -1.34, "H2": 0.07, "C3": -0.8, "C4": -0.11, "H5": 0.05, "H6": 0.04}, "work_function_eV": {"clean": 5.01, "with_it": 4.58}, "d_band_centre_of_the_bonded_atoms_when_clean_eV": -1.77, "largest_move_of_a_slab_atom_Å": 0.24, "wavenumbers_cm-1": "275i 201 210 313 405 476 547 553 616 848 877 911 1006 1253 1434 2999 3012 3091", "structure_Å": "C1 0.00 0.00 1.02; H2 -0.04 -0.07 2.12; C3 1.15 1.70 1.09; C4 2.02 1.98 2.15; H5 1.98 2.94 2.66; H6 2.56 1.18 2.67; Si(s) 0.39 -1.66 0.09; Si(s) -1.45 0.74 0.01; Ni(s) 1.85 0.09 0.01; Si(s) 0.48 3.18 0.04; Ni(s) 2.76 2.42 0.08"}}, "run_times": ["a search for a fragment's poses with the learned potential PET-MAD (86 atoms): 907 s on 16 vCPUs (Intel Xeon).", "a search for a step's saddles with the learned potential PET-MAD (86 atoms): 458 s on 16 vCPUs (AMD EPYC).", "rev-vdW-DF2 search for a saddle and its ends in our DFT code, with the learned potential PET-MAD choosing the steps (86 atoms): 766 s on 16 vCPUs (AMD EPYC).", "rev-vdW-DF2 relaxation of a slab in our DFT code (80 atoms): 40 s on 16 vCPUs (Intel Xeon).", "rev-vdW-DF2 single point on a slab in our DFT code, with a search for lower electronic states, 3 runs (80 to 86 atoms): 25 to 417 s each on 16 vCPUs (AMD EPYC, Intel Xeon).", "r²SCAN+rVV10 single point on a slab in our DFT code, with a search for lower electronic states, 2 runs (80 to 86 atoms): 176 to 243 s each on 16 vCPUs (AMD EPYC, Intel Xeon).", "optB88-vdW single point on a slab in our DFT code, with a search for lower electronic states, 2 runs (80 to 86 atoms): 48 to 63 s each on 16 vCPUs (Intel Xeon).", "RPBE single point on a slab in our DFT code, with a search for lower electronic states, 2 runs (80 to 86 atoms): 28 to 48 s each on 16 vCPUs (AMD EPYC).", "searches for saddles and their ends with a learned potential, and not DFT (86 atoms): 19 s on one shared H100.", "rev-vdW-DF2 force constants of an adsorbate by finite differences in our DFT code (86 atoms): 561 s on 16 vCPUs (AMD EPYC)."]}